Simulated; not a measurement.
{"material": "amorphous B₆₀N₂₇H₈Si₅ at 2.475 g/cm³", "family": "covalent amorphous films", "design": {"base": "B", "second": "N", "second_percent": 27, "third": "Si", "third_percent": 5, "fourth": "H", "fourth_percent": 8, "packing": 86}, "nominal_atomic_percent": {"B": 60.0, "H": 8.0, "N": 27.0, "Si": 5.0}, "method": "One cell of this glass, which learned potentials quenched from the melt and DFT then relaxed. One cell's values scatter about the glass's. Springs hindered gas molecules from forming while it was hot, and where there is Si they also hinder any O from bonding to C or H. The density is an input. So fast a quench leaves far more dangling bonds than a real film has, and the composition may really crystallise or unmix. VASP then calculated the cells in r²SCAN+rVV10 at one k-point, without spin. A learned potential proposes how the ions follow a strain or a field, and directions in which it slides are pinned. That can leave one cell's modulus a fifth too high. The moduli are Voigt's averages, an upper bound. Neighbours are counted within 0.4 Å of the sum of their covalent radii but not across four-membered rings, and their means are over the atoms other than hydrogen. The mean bond length averages each kind of bond's median, and leaves out bonds to hydrogen. The formation energy is from the elements' crystals and molecules, with no correction. The electrons' responses are plain r²SCAN's. The spectrum is of independent electrons on a finer mesh, with the empty bands raised by HSE06's shift. The index is at 633 nm, from ε∞ in a finite field, with that spectrum's dispersion.", "check_against_measurements": {"summary": "Against measurements on deposited films, at their measured densities, this method's mean error, and its root-mean-square error in a change, were: Young's modulus 15% high and 31% (9 cases, and 4 with no value); index 31% high and 76% (10 cases, and 7 with no value); dielectric constant κ 4% low and 23% (13 cases, and 1 with no value). Over amorphous materials of all sorts, they were 1% high and 2% for 50 bond lengths, and 1% high and 13% for 53 coordination numbers. The index did no better than predicting no change. No formation energy or thermal conductivity was compared.", "properties": {"Young's modulus": {"bar": "missed, with an error in a change of 31%, against a bar of 22% and 143% for predicting no change", "least_change_taken_as_resolved": "37%"}, "dielectric constant κ": {"bar": "missed, with an error in a change of 23%, against a bar of 15% and 40% for predicting no change", "least_change_taken_as_resolved": "27%"}, "mean bond length": {"bar": "missed, with an error in a change of 2.7% among films, against a bar of 2% and 22% for predicting no change", "least_change_taken_as_resolved": "4%"}, "mean coordination number": {"bar": "missed, with an error in a change of 13% (15% among films), against a bar of 10% and 69% for predicting no change", "least_change_taken_as_resolved": "17%"}}, "failed": {"refractive index": "an error in a change of 76%, against a bar of 3.5% and 18% for predicting no change"}}, "atoms_in_the_cell": {"B": 62, "H": 8, "N": 28, "Si": 5}, "density_g_per_cm3": 2.475, "youngs_modulus_gpa": 284.83, "mean_coordination": 4.305, "mean_bond_length_angstrom": 1.676, "formation_energy_ev_per_atom": -0.338, "pressure_gpa": 1.98, "bulk_modulus_gpa": 174.494, "shear_modulus_gpa": 115.978, "hse06_gap_between_levels_at_gamma_ev": 1.351, "failures": ["It gave no response to a field. Its ε∞ was very uneven or far too large, as a level in the gap can make it, and is left out."], "structure_from_the_learned_potential": {"cubic_cell_side_angstrom": 9.331, "positions_angstrom": {"B": [[4.619, 7.474, 1.569], [0.282, 8.107, 1.345], [3.453, 1.334, 8.32], [3.449, 5.882, 5.055], [1.166, 2.192, 6.544], [7.099, 2.31, 6.696], [6.752, 0.493, 5.034], [5.33, 1.364, 4.486], [3.1, 8.771, 6.161], [4.691, 1.611, 7.056], [7.029, 3.886, 1.833], [2.241, 4.663, 4.621], [7.928, 5.786, 4.357], [1.02, 6.537, 6.572], [4.267, 9.285, 7.484], [2.628, 9.097, 7.91], [1.505, 0.377, 6.576], [8.056, 7.739, 5.875], [8.741, 8.595, 4.547], [1.614, 1.222, 8.035], [6.782, 2.274, 4.968], [6.673, 9.308, 7.619], [3.173, 4.05, 7.313], [2.127, 2.876, 8.025], [2.733, 7.156, 6.035], [2.385, 6.717, 1.954], [6.279, 3.757, 6.249], [1.728, 6.313, 4.951], [2.373, 6.619, 7.612], [6.323, 8.15, 3.293], [3.964, 6.074, 6.749], [8.002, 3.94, 8.924], [7.847, 0.217, 0.539], [0.812, 5.039, 5.645], [8.31, 6.262, 0.543], [1.799, 1.448, 3.126], [1.844, 3.75, 6.22], [4.27, 6.744, 3.885], [8.912, 4.522, 4.456], [9.265, 3.717, 6.123], [4.637, 3.334, 6.549], [3.535, 5.528, 0.072], [5.667, 8.967, 0.696], [7.901, 3.735, 7.237], [4.383, 0.49, 5.72], [6.461, 5.434, 6.285], [4.111, 2.11, 5.461], [7.123, 6.446, 1.816], [0.144, 1.824, 2.846], [3.742, 0.846, 1.392], [0.125, 8.935, 6.123], [3.457, 4.267, 5.703], [8.542, 7.754, 8.273], [5.271, 3.18, 4.788], [6.015, 7.407, 5.659], [9.253, 0.825, 7.645], [8.752, 2.262, 6.889], [5.742, 7.041, 8.398], [5.173, 5.254, 1.121], [1.037, 4.667, 0.376], [8.534, 0.384, 2.956], [1.498, 7.008, 9.183]], "H": [[0.216, 2.247, 1.728], [5.158, 1.155, 3.329], [7.818, 6.389, 3.225], [2.216, 4.215, 3.519], [0.862, 2.54, 3.586], [0.222, 4.51, 3.442], [5.081, 3.869, 3.844], [7.532, 5.925, 7.959]], "N": [[7.237, 6.37, 5.488], [5.425, 6.482, 6.884], [5.44, 7.545, 4.26], [9.165, 7.541, 6.872], [3.71, 6.793, 2.558], [7.418, 9.136, 3.807], [8.961, 4.875, 0.305], [6.803, 8.71, 6.172], [0.103, 7.334, 0.114], [3.286, 5.405, 7.935], [6.982, 3.345, 0.428], [8.684, 9.118, 1.596], [6.572, 0.785, 0.901], [6.168, 7.699, 1.884], [2.426, 7.816, 8.555], [7.344, 6.718, 8.586], [4.317, 8.922, 1.297], [4.791, 6.472, 0.288], [8.088, 9.232, 8.396], [2.104, 5.902, 0.711], [4.084, 4.389, 0.933], [1.321, 7.66, 2.249], [6.191, 1.487, 7.591], [5.534, 8.584, 8.374], [2.807, 1.708, 2.102], [4.204, 1.818, 0.25], [1.735, 3.459, 0.062], [6.367, 5.166, 1.892]], "Si": [[5.985, 2.041, 9.292], [3.115, 3.017, 0.985], [2.449, 1.144, 5.001], [0.818, 7.567, 3.851], [7.931, 3.021, 3.526]]}}, "structure_relaxed_by_dft": {"cubic_cell_side_angstrom": 9.331, "positions_angstrom": {"B": [[4.579, 7.463, 1.533], [0.288, 8.101, 1.342], [3.478, 1.283, 8.31], [3.462, 5.829, 5.03], [1.197, 2.162, 6.493], [7.136, 2.328, 6.693], [6.801, 0.506, 5.017], [5.417, 1.42, 4.441], [3.154, 8.729, 6.106], [4.727, 1.577, 7.047], [7.012, 3.904, 1.83], [2.272, 4.574, 4.581], [8.023, 6.295, 4.265], [1.024, 6.455, 6.562], [4.304, 9.252, 7.476], [2.654, 9.052, 7.859], [1.463, 0.367, 6.526], [7.989, 7.667, 5.89], [8.693, 8.329, 4.479], [1.629, 1.174, 8.042], [6.852, 2.381, 4.956], [6.696, 9.319, 7.62], [3.144, 3.996, 7.312], [2.129, 2.871, 8.065], [2.735, 7.114, 6.011], [2.371, 6.677, 1.94], [6.284, 3.778, 6.241], [1.753, 6.215, 4.96], [2.352, 6.559, 7.583], [6.317, 8.149, 3.262], [3.969, 6.053, 6.734], [7.989, 3.951, 8.959], [7.849, 0.217, 0.56], [0.764, 4.906, 5.491], [8.323, 6.265, 0.531], [1.847, 1.457, 3.127], [1.88, 3.68, 6.104], [4.256, 6.736, 3.863], [8.995, 4.949, 4.048], [0.096, 3.685, 6.458], [4.652, 3.303, 6.582], [3.527, 5.513, 0.053], [5.678, 8.94, 0.726], [7.984, 3.718, 7.289], [4.427, 0.473, 5.695], [6.405, 5.446, 6.215], [4.179, 2.089, 5.469], [7.091, 6.481, 1.755], [0.181, 1.817, 3.11], [3.759, 0.829, 1.382], [0.285, 8.662, 5.958], [3.468, 4.241, 5.717], [8.561, 7.756, 8.269], [5.298, 3.185, 4.784], [5.976, 7.45, 5.645], [9.241, 0.927, 7.996], [8.817, 2.208, 7.052], [5.732, 7.044, 8.373], [5.174, 5.248, 1.114], [1.046, 4.67, 0.393], [8.528, 0.433, 2.929], [1.496, 6.971, 9.138]], "H": [[0.122, 2.532, 2.115], [5.228, 1.246, 3.274], [7.504, 6.689, 3.183], [2.256, 4.141, 3.463], [0.185, 2.47, 4.153], [0.356, 4.985, 3.029], [5.034, 3.891, 3.864], [7.536, 5.927, 7.937]], "N": [[7.195, 6.39, 5.482], [5.406, 6.51, 6.857], [5.418, 7.582, 4.237], [9.157, 7.506, 6.852], [3.681, 6.786, 2.54], [7.472, 9.13, 3.799], [8.965, 4.89, 0.307], [6.83, 8.747, 6.156], [0.111, 7.339, 0.102], [3.309, 5.361, 7.915], [6.947, 3.363, 0.434], [8.724, 9.151, 1.592], [6.577, 0.774, 0.901], [6.139, 7.727, 1.823], [2.447, 7.781, 8.532], [7.342, 6.724, 8.554], [4.293, 8.906, 1.264], [4.777, 6.459, 0.265], [8.104, 9.224, 8.418], [2.089, 5.871, 0.689], [4.079, 4.38, 0.943], [1.279, 7.6, 2.264], [6.222, 1.485, 7.586], [5.548, 8.584, 8.353], [2.808, 1.664, 2.083], [4.217, 1.81, 0.238], [1.696, 3.414, 0.105], [6.363, 5.2, 1.888]], "Si": [[5.996, 2.036, 9.286], [3.117, 3.002, 0.985], [2.513, 1.13, 4.995], [0.632, 7.1, 3.74], [7.978, 3.259, 3.521]]}}, "run_times": ["melt and quenches on learned NEPs in LAMMPS, and an anneal on PET-MAD-S 1.6, 6 runs (103 to 108 atoms): 3,476 to 4,689 s each on 4 vCPUs (AMD EPYC, Intel Xeon).", "r²SCAN+rVV10 relaxation in VASP, 6 runs (103 to 108 atoms): 431 to 1,007 s each on 16 vCPUs (AMD EPYC).", "r²SCAN response to a field in VASP, 4 runs (103 to 108 atoms): 410 to 1,086 s each on 16 vCPUs (AMD EPYC, Intel Xeon).", "r²SCAN+rVV10 force constants in VASP, with no result, 3 runs: 361 to 559 s each on 16 vCPUs (AMD EPYC).", "r²SCAN+rVV10 elastic constants in VASP, with no result: 499 s on 16 vCPUs (AMD EPYC).", "HSE06 levels in VASP, 4 runs (103 to 108 atoms): 48 to 86 s each on 16 vCPUs (AMD EPYC, Intel Xeon).", "r²SCAN optical spectrum in VASP, 4 runs (103 to 108 atoms): 163 to 336 s each on 16 vCPUs (AMD EPYC).", "r²SCAN+rVV10 force constants in VASP (108 atoms): 430 s on 16 vCPUs (AMD EPYC).", "r²SCAN+rVV10 elastic constants in VASP, 5 runs (103 to 108 atoms): 856 to 1,697 s each on 16 vCPUs (AMD EPYC)."]}